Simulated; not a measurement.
{"formula": "PbCdMnCl6", "space_group": "P-31c", "property": "relaxed structure and formation energy", "method": {"name": "r²SCAN+U+rVV10 (U = 1.7 eV on Mn)", "program": "dft", "known_error": "On oxides and halides with a U in our tests, it missed measured formation enthalpies by 0.03 eV per atom and volumes by 2% on average. Its competing phases and elements may have used any of our builds. Put on one zero, their energies agreed within 0.13 meV per atom in nine of ten, but about one magnetic run in fifty ended in another state."}, "notes": ["A learned potential took the relaxation's first steps, and DFT finished it. No distortion of lower symmetry was looked for, except any that an order of spins or orbitals brings, so the crystal may be unstable against one.", "The values with spin–orbit coupling rest on a further run, with no atom moved and the spins started along c. All the others leave it out. In our tests on four compounds of Pb, formation energies lay 0.12 eV per atom below measured enthalpies on average without the coupling, and 0.03 below with it.", "The hull is built from a list of measured and predicted phases of these elements, in the same method. Most of those were relaxed by a learned potential and then loosely by DFT, which in a few left the potential's cell as it was.", "The energies of the metals with a U, and of O₂, F₂ and Cl₂, each have a shift that is fitted to measured formation enthalpies.", "The formation energy is relative to fcc Pb, hcp Cd, Mn's fitted energy and Cl₂'s fitted energy.", "Our list of phases has no other structure of this formula, so none was compared.", "In our tests on five chlorides and bromides, the gap in r²SCAN with a U was up to 1.5 eV too narrow.", "With spin–orbit coupling a gap in r²SCAN+U+rVV10 is usually too narrow, so it needn't be nearer the real one than the gap without.", "r²SCAN+U+rVV10 can choose the wrong magnetic order, or give one to a crystal that really has none."], "structure": {"cell": {"a": 6.637, "c": 12.324}, "sites": [["Pb", "2b", 0, 0, 0], ["Cd", "2c", "1/3", "2/3", 0.25], ["Mn", "2d", "2/3", "1/3", 0.25], ["Cl", "12i", 0.0098, 0.3656, 0.6318]], "relaxed_in": "r²SCAN+U+rVV10 (U = 1.7 eV on Mn)", "before_relaxation": {"source": "a calculated one from the Alexandria database", "space_group": "P-31c", "cell": {"a": 6.713, "c": 12.548}, "sites": [["Pb", "2b", 0, 0, 0], ["Cd", "2c", "1/3", "2/3", 0.25], ["Mn", "2d", "2/3", "1/3", 0.25], ["Cl", "12i", 0.0138, 0.3658, 0.6341]]}}, "values": {"formation_energy_eV_per_atom": -1.436, "energy_above_hull_meV_per_atom": 23, "band_gap_eV": 3.76, "gap_is_direct": false, "least_direct_gap_eV": 3.78, "density_g_per_cm3": 4.15, "volume_Å3_per_atom": 26.12, "magnetic_order": "antiferromagnetic", "kind_of_order_is_decided_in_this_method": true, "net_moment_μB_per_formula_unit": 0.0, "formation_energy_with_spin_orbit_eV_per_atom": -1.4, "band_gap_with_spin_orbit_eV": 3.04, "dimensions_of_bonding": 3, "is_polar": false, "nearest_neighbours_Å": {"Mn–Cl": 2.54, "Cd–Cl": 2.62, "Pb–Cl": 2.89}, "neighbours": {"Pb": "6 Cl at 2.89 Å [PbCl₆ octahedron]", "Cd": "6 Cl at 2.62 Å [CdCl₆ octahedron, angles 82 to 94°]", "Mn": "6 Cl at 2.54 Å [MnCl₆ octahedron, angles 86 to 94°]", "Cl": "1 Mn at 2.54 Å, 1 Cd at 2.62 Å and 1 Pb at 2.89 Å"}, "shortest_distances_of_other_pairs_Å": {"Cd–Mn": 3.83}, "lowest_mixture_of_other_formulas": [{"formula": "CdCl2", "space_group": "R-3m", "share_of_atoms": 0.333, "formation_energy_eV_per_atom": -1.354, "structure_is_from": "the Materials Project"}, {"formula": "MnCl2", "space_group": "R-3m", "share_of_atoms": 0.333, "formation_energy_eV_per_atom": -1.635, "structure_is_from": "the Materials Project"}, {"formula": "PbCl2", "space_group": "Pnma", "share_of_atoms": 0.333, "formation_energy_eV_per_atom": -1.389, "structure_is_from": "the Materials Project"}], "energy_above_that_mixture_meV_per_atom": 23}, "notes_on_the_results": {"notes": ["The lowest orders that were compared lie within 1 meV per magnetic atom of each other, so in this method the crystal would order only below about 10 K, if at all, unless other pairs of spins couple more strongly.", "Through its 6 Cl, Pb shares corners with 6 Cd and 6 Mn. Through its 6 Cl, Cd shares edges with 3 Mn, and corners with 6 Pb. Through its 6 Cl, Mn shares edges with 3 Cd, and corners with 6 Pb.", "Occupations of the d shells' natural orbitals, out of 1 for each spin, with U = 1.7 eV on Mn: Mn, majority 1.00 × 3, 0.99 × 2 and minority 0.09 × 2, 0.02 × 3.", "The band gap is indirect, from a point near k = (0.33, 0.33, 0.33) to Γ. The least direct gap lies at H. Here k is in the reciprocal axes of the conventional cell."]}, "run_times": {"relaxation_and_ground_state": ["The learned potential PET-OMat, first guess at the structure, which DFT may not use (18 atoms): 11 s on 4 vCPUs (AMD EPYC).", "r²SCAN+U+rVV10 single point, 4 runs (18 atoms, spin-polarised): from 23 s (32 k-points, light settings) to 30 s (18 k-points, light settings) on 4 vCPUs (Intel Xeon), summing to 1.8 min.", "r²SCAN+U+rVV10 single point, 6 runs (spin-polarised): from 10 s to 21 s (both of those: 36 atoms, 16 k-points, light settings) on 16 vCPUs, summing to 94 s.", "r²SCAN+U+rVV10 relaxation (18 atoms, 32 k-points, spin-polarised, 5 steps): 22 s on 16 vCPUs (Intel Xeon).", "r²SCAN+U+rVV10 single point with band energies, 4 runs (18 atoms, spin-polarised): from 19 s (18 k-points, bands at 10 k-points) to 43 s (108 k-points, bands at 31 k-points) on 16 vCPUs (Intel Xeon), summing to 2.0 min.", "r²SCAN+U+rVV10+SOC single point with band energies, 2 runs (18 atoms, 18 k-points): 19 s (with a search for the band edges over many further k-points) and 49 s (bands at 10 k-points) on 16 vCPUs.", "Together these used 88 vCPU-minutes."]}}